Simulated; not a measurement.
{"formula": "Au5Zn6", "space_group": "Immm", "property": "electric field gradients and quadrupole couplings", "method": {"name": "r²SCAN", "program": "dft", "known_error": "These runs use's own PAW data, which differ from the ground state's."}, "notes": ["The gradients are for atoms at rest. Vzz is the tensor's principal value of largest size. A coupling is the size of eQVzz/h, for the isotope's tabulated quadrupole moment Q (Stone, IAEA, INDC(NDS)-0833, 2021). A site's number counts its element's sites in the structure's order.", "Spin–orbit coupling is left out, which can move the gradients at and beside Au. In our tests it moved some heavy elements' by next to nothing, and Bi's in Bi₂Se₃ by over half."], "caution": "Some of these results are doubtful; see the notes after them.", "values": {"sites": {"Au1": {"Vzz_1e21_V_per_m2": -8.64, "asymmetry": 0.56, "Vzz_axis": "along b", "isotope": "197Au", "quadrupole_coupling_size_MHz": 114, "highest_NQR_line_MHz": 60.1}, "Au2": {"Vzz_1e21_V_per_m2": 5.38, "asymmetry": 0.74, "Vzz_axis": "along b", "isotope": "197Au", "quadrupole_coupling_size_MHz": 71.2, "highest_NQR_line_MHz": 38.7}, "Au3": {"Vzz_1e21_V_per_m2": 5.35, "asymmetry": 0.92, "Vzz_axis": "along b", "isotope": "197Au", "quadrupole_coupling_size_MHz": 70.7, "highest_NQR_line_MHz": 40.1}, "Zn1": {"Vzz_1e21_V_per_m2": -2.95, "asymmetry": 0.86, "isotope": "67Zn", "quadrupole_coupling_size_MHz": 8.71, "highest_NQR_line_MHz": 2.36}, "Zn2": {"Vzz_1e21_V_per_m2": 4.63, "asymmetry": 0.37, "isotope": "67Zn", "quadrupole_coupling_size_MHz": 13.7, "highest_NQR_line_MHz": 4.0}}}, "structure": {"cell": {"a": 4.306, "b": 6.499, "c": 12.782}, "sites": [["Au", "2a", 0, 0, 0], ["Au", "4i", 0, 0, 0.3336], ["Au", "4j", 0.5, 0, 0.1714], ["Zn", "4h", 0, 0.2342, 0.5], ["Zn", "8l", 0, 0.2652, 0.1541]], "relaxed_in": "r²SCAN", "starting_structure": "a calculated one from the Alexandria database"}, "ground_state": {"method": "r²SCAN", "program": "dft", "energy_above_hull_meV_per_atom": 16, "magnetic_order": "none"}, "notes_on_the_results": {"notes": ["At Au2, a coarser mesh of k-points changes the gradient by 14%.", "At Au3, a coarser mesh of k-points changes the gradient by 6%.", "By Löwdin's projections in the DFT code, Au1's d orbitals hold 9.77 electrons, and dxy + dx²−y² − (dxz + dyz)/2 − dz² is +0.01, with z along the axis of Vzz; Au2's d orbitals hold 9.78 electrons, and dxy + dx²−y² − (dxz + dyz)/2 − dz² is 0.00, with z along the axis of Vzz; Au3's d orbitals hold 9.79 electrons, and dxy + dx²−y² − (dxz + dyz)/2 − dz² is −0.01, with z along the axis of Vzz. These counts move charge from anions to cations, so they compare only between sites with like neighbours, and to about 0.03 electron. A positive imbalance makes Vzz more positive, but uneven p orbitals, which aren't counted, often outweigh it.", "The gradient at Au1, Au2 and Au3 is less sure than the known error says. Those of linear gold(I) were 11 to 38% too small, and those of square-planar gold(III) up to 1.9 mm/s off, most of all where the measured one is near zero.", "At Zn1 and Zn2, a coarser mesh of k-points may change the gradient by up to a quarter, or by 0.04 × 10²¹ V/m² where it is small.", "Where the asymmetry is near 1, Vzz's sign and axis say little."]}, "run_times": {"this_property": ["r²SCAN single point with electric field gradients (11 atoms, 1,080 k-points): 63 s on 4 vCPUs (Intel Xeon).", "r²SCAN single point with electric field gradients on a coarser k-mesh as a check (11 atoms, 480 k-points): 24 s on 4 vCPUs (Intel Xeon).", "r²SCAN single point (11 atoms, 480 k-points): 43 s on 4 vCPUs (AMD EPYC).", "Together these used 8.7 vCPU-minutes."]}}